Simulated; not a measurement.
{"formula": "Ca3Cd3PdO8", "space_group": "R-3m", "property": "refractive index and optical absorption", "method": {"name": "r²SCAN by independent particles, moved to HSE06's gap, without excitons, local fields, phonons or spin–orbit coupling", "program": "dft", "known_error": "In our tests on 54 crystals with direct gaps over 1.2 eV, it missed the refractive index measured below the gap by 3% on average, while Abbe numbers were about a quarter too high, and absorption near the edge was often only half the measured."}, "notes": ["If this gap lies between the filled and the empty d levels of Pd, excitations within that shell can absorb light far below it.", "The onsets share the error of HSE06's gap. We have no test on such crystals, and in our tests on nine compounds of Pd, Pt or Ir without moments, none an oxide, fluoride or chloride, HSE06 missed the measured gap by 0.3 eV on average, either way.", "Coordinates of k are in the reciprocal axes of the conventional cell.", "The remaining notes are on the crystal's structure and ground state.", "The gap of an oxide of Zn, Cd, In or tetravalent Sn in r²SCAN is often half the real one."], "structure": {"cell": {"a": 6.664, "c": 16.016}, "sites": [["Ca", "9d", 0.5, 0, 0.5], ["Cd", "9e", 0.5, 0, 0], ["Pd", "3a", 0, 0, 0], ["O", "6c", 0, 0, 0.2487], ["O", "18h", 0.1457, 0.8543, 0.0722]], "relaxed_in": "r²SCAN", "starting_structure": "a calculated one from the Alexandria database"}, "values": {"refractive_index_at_long_wavelengths": 2.06, "electronic_permittivity": 4.26, "refractive_index_at_589_nm": 2.13, "refractive_index_at_589_nm_by_polarisation": {"across c": 2.15, "along c": 2.1}, "birefringence_at_long_wavelengths": 0.049, "birefringence_at_589_nm": 0.056, "abbe_number": 21, "onset_of_direct_absorption_at_1_per_μm_eV": 3.79, "onset_above_band_gap_eV": 0.69, "onset_of_direct_absorption_at_10_per_μm_eV": 4.43, "direct_absorption_at_589_nm_per_μm": 0, "efficiency_of_an_ideal_solar_cell_0.5_μm_thick_by_direct_absorption_percent": 0.3}, "ground_state": {"method": "r²SCAN", "program": "dft", "energy_above_hull_meV_per_atom": 0, "magnetic_order": "none"}, "notes_on_the_results": {"notes": ["Every transition is moved up by 1.33 eV, which makes the least direct gap 3.59 eV, as in HSE06. The band gap in HSE06 is 3.10 eV, and without phonons nothing is absorbed between the two.", "The transition across r²SCAN's least direct gap, at the zone-boundary point k = (0, 0.5, 1), is forbidden or nearly so: its Kane energy 2|p|²/m is under 0.01 eV. The first transition at that point whose mean Kane energy is 1 eV or more lies 1.22 eV higher.", "Some polarisation reaches 1 per μm at 3.73 eV, and at 3.84 eV all of them do, a spread of 0.11 eV. By axis, it is first reached at 3.84 eV across c and 3.73 eV along c.", "Up to 11 eV, the mean ε₂, smoothed by 0.1 eV, has peaks of 7.1 at 5.3 eV and 2.5 at 8.2 eV.", "Sunlight (AM1.5G) offers 1.3 mA/cm² above the band gap of 3.10 eV, of which a film 500 nm thick on a mirror, with no reflection at its front, absorbs 0.1 by direct transitions. With only the radiative loss of a perfect absorber with that gap, a film's efficiency would be 0.3%. With so indirect a gap a real film also absorbs with a phonon's help, as silicon does, and could be far more efficient."]}, "run_times": {"this_property": ["HSE06 single point with band energies (15 atoms, 50 k-points, bands at 2 k-points): 24 s on 16 vCPUs (AMD EPYC).", "r²SCAN single point with independent-particle optics (15 atoms, 108 k-points, 143 bands, k·p interpolation between the k-points): 55 s on 4 vCPUs (AMD EPYC).", "r²SCAN single point with independent-particle optics (15 atoms, 108 k-points, 1 k-point for the optics, 42 empty bands): 17 s on 4 vCPUs (AMD EPYC).", "Together these used 11 vCPU-minutes."]}}